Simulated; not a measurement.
{"formula": "TiNb2O7", "space_group": "Cm", "property": "band gap", "method": {"name": "HSE06, without phonons or spin–orbit coupling, but for the values that name the coupling", "program": "dft", "known_error": "In our tests on 25 oxides of early transition metals to which it gave 2 to 4 eV, HSE06 missed the measured gap, mostly an edge of absorption, by 0.4 eV on average, and was usually too wide."}, "values": {"band_gap_eV": 2.79, "gap_type": "direct", "valence_top_at": "Γ", "conduction_bottom_at": "Γ", "least_direct_gap_eV": 2.79, "band_gap_with_spin_orbit_eV": 2.79}, "structure": {"cell": {"a": 20.539, "b": 3.77, "c": 12.015, "beta": 120.13}, "sites": [["Ti", "2a", 0, 0, 0], ["Ti", "2a", 0.0789, 0, 0.6451], ["Ti", "2a", 0.2908, 0, 0.3643], ["Nb", "2a", 0.11, 0, 0.3649], ["Nb", "2a", 0.1818, 0, 0.0055], ["Nb", "2a", 0.7069, 0, 0.6413], ["Nb", "2a", 0.8213, 0, 0.0083], ["Nb", "2a", 0.892, 0, 0.6343], ["Nb", "2a", 0.9248, 0, 0.3746], ["O", "2a", 0.0259, 0, 0.4222], ["O", "2a", 0.048, 0, 0.1972], ["O", "2a", 0.0995, 0, 0.0188], ["O", "2a", 0.1261, 0, 0.815], ["O", "2a", 0.1736, 0, 0.6023], ["O", "2a", 0.2067, 0, 0.3805], ["O", "2a", 0.2504, 0, 0.1974], ["O", "2a", 0.2936, 0, 1.003], ["O", "2a", 0.3708, 0, 0.5817], ["O", "2a", 0.4037, 0, 0.3845], ["O", "2a", 0.4991, 0, -0.0004], ["O", "2a", 0.598, 0, 0.6291], ["O", "2a", 0.6261, 0, 0.4234], ["O", "2a", 0.7103, 0, 0.0074], ["O", "2a", 0.7526, 0, 0.8136], ["O", "2a", 0.7898, 0, 0.6196], ["O", "2a", 0.8264, 0, 0.4044], ["O", "2a", 0.8776, 0, 0.1976], ["O", "2a", 0.9014, 0, 0.9899], ["O", "2a", 0.9494, 0, 0.8037], ["O", "2a", 0.9754, 0, 0.5872]], "relaxed_in": "r²SCAN", "starting_structure": "a calculated one from the Materials Project"}, "ground_state": {"method": "r²SCAN", "program": "dft", "energy_above_hull_meV_per_atom": 24, "band_gap_eV": 1.9, "magnetic_order": "none"}, "notes_on_the_results": {"notes": ["Spin–orbit coupling doesn't change the gap in r²SCAN on this structure, and so is taken not to change HSE06's.", "The remaining notes are on the crystal's structure and ground state.", "Another structure of this formula, one from the Materials Project in space group P1, lies 19 meV per atom below the crystal."]}, "run_times": {"this_property": ["HSE06 single point (30 atoms, 24 k-points): 39 s on 16 vCPUs (AMD EPYC).", "r²SCAN+SOC single point with band energies (30 atoms, 24 k-points, with a search for the band edges over many further k-points): 87 s on 16 vCPUs (AMD EPYC).", "Together these used 34 vCPU-minutes.", "Of these, the runs added for a study of the band edges with spin–orbit coupling (methods run: r²SCAN+SOC) used 23 vCPU-minutes.", "A calculation may also rest on runs that weren't added for it."]}}